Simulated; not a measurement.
{"formula": "Y5RuIr2", "space_group": "Pbam", "property": "orbital make-up of the electronic states", "method": {"name": "r²SCAN, with Löwdin's projections of the states", "program": "our DFT code", "known_error": "In our tests on 61 crystals, our DFT code and VASP agreed within 0.05 eV on a centre and 1 point on a share nine times in ten, but another choice of orbitals often changes a share by 10 to 60% of itself, and typically moves a centre by 0.1 eV, or by 0.3 for an early metal's d and 0.7 for a metal's p."}, "notes": ["Our DFT code projects the states on free atoms' orbitals, made orthogonal by Löwdin's method, and our own script averages over energy, so counts and shares are approximate.", "A shell's centre is the mean energy of the middle 80% of its filled states, over all its element's atoms, and its marks are the means around their 10% and 90% points. Its count includes its share of the bonds, so a formally empty shell has one too.", "Energies are from the Fermi level, and states are counted down to −12 eV, or −17 for Y 4d. A shell may have gaps between its marks, so its centre is a mean and needn't be a level. Weight in a distant band can pull a mark far out, and the centre too.", "Densities of states are of both spins, and are converged to about 5%, except beside narrow peaks and in dips. Those at the Fermi level are averaged over about 0.1 eV, so beside a steep edge they take in its tail.", "The rest of the states lies in shells that aren't named, such as most elements' outer s, or in no orbital, as between the atoms. Most metals' empty p shells aren't projected on, so their neighbours' counts and shares take in part of that weight.", "The d shell of Y is wide enough to take in part of the neighbours' states, so its weight in the filled states and at the Fermi level can be too high.", "These states are calculated without spin–orbit coupling, which would split Ir 5d."], "values": {"filled_shells": {"Y 4d": {"electrons_per_atom": 2.0, "centre_eV": -2.19, "lower_mark_eV": -3.5, "upper_mark_eV": -0.5}, "Ru 4d": {"electrons_per_atom": 7.6, "centre_eV": -1.91, "lower_mark_eV": -2.8, "upper_mark_eV": -1.3}, "Ir 5d": {"electrons_per_atom": 8.2, "centre_eV": -2.34, "lower_mark_eV": -3.1, "upper_mark_eV": -1.5}}, "states_at_the_fermi_level_per_eV_per_atom": 0.59, "mean_states_per_eV_per_atom_in_ranges_from_the_fermi_level": {"−1.5 to 0 eV": 0.52, "−0.3 to 0 eV": 0.47, "0 to 0.3 eV": 0.63, "0 to 1.5 eV": 0.86}, "shares_at_the_fermi_level_percent": {"Y 4d": 63, "Ir 5d": 10, "Ru 4d": 4, "the rest": 24}, "states_at_the_fermi_level_per_eV_per_atom_of_its_element": {"Y 4d": 0.6, "Ru 4d": 0.17, "Ir 5d": 0.23}}, "structure": {"cell": {"a": 7.54, "b": 11.965, "c": 4.21}, "sites": [["Y", "2a", 0, 0, 0], ["Y", "4g", 0.1665, 0.2972, 0], ["Y", "4h", 0.1724, 0.5927, 0.5], ["Ru", "2c", 0, 0.5, 0], ["Ir", "4h", 0.0334, 0.8295, 0.5]], "relaxed_in": "r²SCAN", "starting_structure": "a calculated one from the Alexandria database"}, "ground_state": {"method": "r²SCAN", "program": "our DFT code", "energy_above_hull_meV_per_atom": 71, "magnetic_order": "none"}, "notes_on_the_results": {"notes": ["Within 1.5 eV of the Fermi level the density of states, per eV and atom and averaged over about 0.1 eV, is highest (1.83) at the lower end of that range. Within 1.5 eV of the Fermi level it is lowest (0.30) at −0.35 eV."]}, "run_times": {"this_property": ["Our DFT code, r²SCAN single point with density of states (16 atoms, 135 k-points, 864-point k-mesh for the density of states): 35 s on 16 vCPUs (AMD EPYC)."]}}